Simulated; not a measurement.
{"formula": "KLiIn2Br8", "space_group": "I-4m2", "property": "orbital make-up of the electronic states", "method": {"name": "r²SCAN+rVV10, with Löwdin's projections of the states", "program": "our DFT code", "known_error": "In our tests on 61 crystals, our DFT code and VASP agreed within 0.05 eV on a centre and 1 point on a share nine times in ten, but another choice of orbitals often changes a share by 10 to 60% of itself, and typically moves a centre by 0.1 eV, or by 0.3 for an early metal's d and 0.7 for a metal's p."}, "notes": ["Our DFT code projects the states on free atoms' orbitals, made orthogonal by Löwdin's method, and our own script averages over energy, so counts and shares are approximate.", "A shell's centre is the mean energy of the middle 80% of its filled states, over all its element's atoms, and its marks are the means around their 10% and 90% points. Its count includes its share of the bonds, so a formally empty shell has one too.", "Energies are from the valence-band top, and states are counted down to −17 eV. A shell may have gaps between its marks, so its centre is a mean and needn't be a level. Weight in a distant band can pull a mark far out, and the centre too.", "The shares of the highest filled and the lowest empty state are means over any states that are degenerate with them. Those within 0.3 eV can differ, since a flatter band nearby can outweigh that state.", "The rest of the states lies in shells that aren't named, such as most elements' outer s, or in no orbital, as between the atoms. Most metals' empty p shells aren't projected on, so their neighbours' counts and shares take in part of that weight.", "These states are calculated without spin–orbit coupling, which would split Br 4p and In 5p.", "The remaining notes are on the crystal's structure and ground state.", "The gap of a halide in r²SCAN+rVV10 is typically 25 to 35% too narrow, by our tests."], "caution": "The crystal's structure or ground state is in some doubt; see the notes after the results.", "values": {"filled_shells": {"K 3p": {"electrons_per_atom": 6.0, "centre_eV": -11.54, "lower_mark_eV": -11.6, "upper_mark_eV": -11.5}, "In 5s": {"electrons_per_atom": 0.9, "centre_eV": -5.55, "lower_mark_eV": -13.7, "upper_mark_eV": -4.1}, "In 5p": {"electrons_per_atom": 1.4, "centre_eV": null, "lower_mark_eV": null, "upper_mark_eV": -1.2}, "Br 4p": {"electrons_per_atom": 5.4, "centre_eV": -0.95, "lower_mark_eV": -2.8, "upper_mark_eV": -0.1}}, "shares_within_0.3_eV_of_the_valence_band_top_percent": {"Br 4p": 99, "the rest": 1}, "shares_within_0.3_eV_of_the_conduction_band_bottom_percent": {"In 5s": 42, "Br 4p": 29, "In 5p": 1, "the rest": 28}, "shares_of_the_highest_filled_state_percent": {"Br 4p": 98, "the rest": 2}, "shares_of_the_lowest_empty_state_percent": {"In 5s": 42, "Br 4p": 26, "the rest": 33}}, "structure": {"cell": {"a": 10.038, "c": 8.626}, "sites": [["K", "2a", 0, 0, 0], ["Li", "2c", 0, 0.5, 0.25], ["In", "2b", 0, 0, 0.5], ["In", "2d", 0, 0.5, 0.75], ["Br", "8i", 0.1991, 0, 0.6779], ["Br", "8i", 0.3136, 0, 0.0564]], "relaxed_in": "r²SCAN+rVV10", "starting_structure": "a calculated one from the Alexandria database"}, "ground_state": {"method": "r²SCAN+rVV10", "program": "our DFT code", "energy_above_hull_meV_per_atom": 112, "magnetic_order": "none"}, "notes_on_the_results": {"notes": ["Part of In 5p lies far down, among the s bands, which pull its lower mark down to −13.8 eV, and can pull its centre too, which comes out at −5.21 eV, so neither is given as a value.", "The highest energy at which K 3p holds most of the states is −11.49 eV, and the next band begins 6.70 eV above that.", "The remaining notes are on the crystal's structure and ground state.", "The crystal's relaxation moved far from the starting structure.", "The crystal's strongest bonds, judged by their lengths, formed chains before its relaxation, and now form a three-dimensional network."]}, "run_times": {"this_property": ["Our DFT code, r²SCAN+rVV10 single point with density of states (12 atoms, 4×4×4 k-mesh, 9×9×9 k-mesh for the density of states): 19 s on 16 vCPUs (AMD EPYC)."]}}